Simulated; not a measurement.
{"formula": "La2GaTe", "space_group": "P4/mmm", "property": "optical response and colour of a metal", "method": {"name": "r²SCAN+rVV10", "program": "dft", "known_error": "In our tests on 21 metals, its reflectance near 633 nm missed the measured one by 4 percentage points in the median, but by 19 to 28 in copper, TiN and AuAl₂, and in an earlier test by 38 in VN."}, "notes": ["The spectrum is that of independent particles, without local fields or spin–orbit coupling. The free electrons' damping isn't calculated, but taken as 0.1 eV. The transitions between bands are smeared by 0.1 eV, and their lifetimes, which would smooth peaks and dips, are left out.", "A reflectance is a flat surface's at normal incidence, and the colour is that of its mirror reflection in daylight. They and ε are means over polarisations. The film is free-standing and has that mean ε, and the sunlight is AM1.5G. The sphere is far smaller than the wavelength, and a value for a range is a mean over photon energy.", "r²SCAN+rVV10 misplaces the f levels of La, so the transitions from or to them are unreliable.", "The lowest plasmon is taken as the first energy at which ε₁ rises through zero with an ε₂ under 2, or under 5 if that zero is sharp. The strongest peak of energy loss can lie far higher. Over 8 eV ε₁ often grazes zero, so the plasmon can be many eV wide, and another zero could have counted. Its energy hasn't been tested against measurement."], "structure": {"cell": {"a": 4.513, "c": 6.37}, "sites": [["La", "1a", 0, 0, 0], ["La", "1d", 0.5, 0.5, 0.5], ["Ga", "1b", 0, 0, 0.5], ["Te", "1c", 0.5, 0.5, 0]], "relaxed_in": "r²SCAN+rVV10", "starting_structure": "a calculated one from the Open Quantum Materials Database"}, "values": {"unscreened_plasma_energy_of_free_electrons_eV": 3.18, "least_unscreened_plasma_energy_over_polarisations_eV": 2.93, "polarisation_of_plasmon_and_onset": "along c", "lowest_plasmon_eV": 11.4, "interband_onset_eV": null, "reflectance_percent": {"450 nm": 29, "550 nm": 42, "633 nm": 40, "650 nm": 41}, "permittivity_at_633_nm": {"ε1": 0.82, "ε2": 9.9}, "interband_ε2": {"0.5 eV": 41, "0.75 eV": 29, "1 eV": 21, "1.25 eV": 11, "1.5 eV": 10, "2 eV": 9.8, "3 eV": 6.3, "5 eV": 7.8}, "colour_CIELAB": {"L*": 69, "a*": -2, "b*": 13, "C*": 13}, "sunlight_absorbed_by_an_opaque_piece_percent": 53, "daylight_through_a_10_nm_film_percent": 45, "width_of_hyperbolic_range_eV": 0.0, "absorption_of_a_small_sphere_in_water_um2_per_um3": {"400 to 700 nm": 24, "700 to 1350 nm": 11}, "mean_interband_ε2_from_800_to_2500_nm": 21}, "ground_state": {"method": "r²SCAN+rVV10", "program": "dft", "energy_above_hull_meV_per_atom": 114, "magnetic_order": "none"}, "notes_on_the_results": {"notes": ["The free electrons' plasma energy is 3.18 eV (2.9 across c and 3.6 along c). The plasmon is given for light polarised along c, where the crystal conducts best. That polarisation's ε₁ first rises through zero at 1.31 eV, but with an ε₂ of 12 that is too damped to count as a plasmon. The lowest zero that is sharp, or has little loss, is the plasmon at 11.40 eV.", "Up to 8 eV, the mean ε₂ of the transitions between bands has local peaks of 10 at 4.6 eV and 6.6 at 6.8 eV. For light polarised along c, the ε₂ of the transitions between bands is already over 1 at 0.3 eV, the lowest energy that is looked at, so no onset is given. A clear window, in which it stays under 1 just above the plasmon, is looked for only where the plasmon lies under 5 eV.", "Between 0.5 and 5 eV, a small sphere of it in water absorbs with its most prominent peak at 2.40 eV, where its cross-section for each volume is 30 μm² per μm³ and ε is −0.41 + 5.9i for the polarisation that absorbs most. By 5 eV that cross-section has risen further, to 61. The sphere's plasmon needs ε₁ near −3.5 and a small ε₂.", "From 1.32 eV to 1.83 eV, ε₁ is negative for one polarisation and positive for another, and that is the widest of several such stretches. But to count as hyperbolic it has to be larger in size than ε₂ in both, and no such range is 0.05 eV wide. Within that stretch it comes nearest at 1.58 eV, where ε is −1.5 + 9.9i across c and 1.7 + 12i along c.", "The remaining notes are on the crystal's structure and ground state.", "Another structure of this formula, one from Alexandria in space group Cmcm, lies 78 meV per atom below the crystal."]}, "run_times": {"this_property": ["r²SCAN+rVV10 single point with independent-particle optics (4 atoms, 490 k-points, 245-point k-mesh for the optics, 86 bands, k·p interpolation between the k-points): 45 s on 4 vCPUs (Intel Xeon)."]}}